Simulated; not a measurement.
{"formula": "BaCu6Al12", "space_group": "R-3m", "property": "orbital make-up of the electronic states", "method": {"name": "r²SCAN, with Löwdin's projections of the states", "program": "our DFT code", "known_error": "In our tests on 61 crystals, our DFT code and VASP agreed within 0.05 eV on a centre and 1 point on a share nine times in ten, but another choice of orbitals often changes a share by 10 to 60% of itself, and typically moves a centre by 0.1 eV, or by 0.3 for an early metal's d and 0.7 for a metal's p."}, "notes": ["Our DFT code projects the states on free atoms' orbitals, made orthogonal by Löwdin's method, and our own script averages over energy, so counts and shares are approximate.", "A shell's centre is the mean energy of the middle 80% of its filled states, over all its element's atoms, and its marks are the means around their 10% and 90% points. Its count includes its share of the bonds, so a formally empty shell has one too.", "Energies are from the Fermi level, and states are counted down to −12 eV, or −17 for Ba 5p and Al 3p. A shell may have gaps between its marks, so its centre is a mean and needn't be a level. Weight in a distant band can pull a mark far out, and the centre too.", "Densities of states are of both spins, and are converged to about 5%, except beside narrow peaks and in dips. Those at the Fermi level are averaged over about 0.1 eV, so beside a steep edge they take in its tail.", "The rest of the states lies in shells that aren't named, such as most elements' outer s, or in no orbital, as between the atoms. Most metals' empty p shells aren't projected on, so their neighbours' counts and shares take in part of that weight.", "The empty d shell of Ba is projected on for the shares, and not for the counts.", "The d shell of Ba is wide enough to take in part of the neighbours' states, so its weight at the Fermi level can be too high.", "These states are calculated without spin–orbit coupling, which would split Ba 5p."], "caution": "The crystal's structure or ground state is in some doubt; see the notes after the results.", "structure": {"cell": {"a": 11.777, "c": 8.162}, "sites": [["Ba", "3a", 0, 0, 0], ["Cu", "18h", 0.1336, 0.8664, 0.6736], ["Al", "18g", 0.3363, 0, 0.5], ["Al", "18h", 0.0896, 0.9104, 0.3677]], "relaxed_in": "r²SCAN", "starting_structure": "a calculated one from the Alexandria database"}, "values": {"filled_shells": {"Ba 5p": {"electrons_per_atom": 6.0, "centre_eV": -14.16, "lower_mark_eV": -14.2, "upper_mark_eV": -13.8}, "Cu 3d": {"electrons_per_atom": 9.7, "centre_eV": -4.33, "lower_mark_eV": -5.1, "upper_mark_eV": -3.4}, "Al 3p": {"electrons_per_atom": 2.4, "centre_eV": -4.04, "lower_mark_eV": -8.4, "upper_mark_eV": -0.9}}, "states_at_the_fermi_level_per_eV_per_atom": 0.27, "mean_states_per_eV_per_atom_in_ranges_from_the_fermi_level": {"−1.5 to 0 eV": 0.28, "−0.3 to 0 eV": 0.23, "0 to 0.3 eV": 0.25, "0 to 1.5 eV": 0.34}, "shares_at_the_fermi_level_percent": {"Al 3p": 54, "Cu 3d": 8, "Ba 5d": 6, "the rest": 32}, "states_at_the_fermi_level_per_eV_per_atom_of_its_element": {"Ba 5d": 0.3, "Cu 3d": 0.067, "Al 3p": 0.23}}, "ground_state": {"method": "r²SCAN", "program": "our DFT code", "energy_above_hull_meV_per_atom": 86, "magnetic_order": "none"}, "notes_on_the_results": {"notes": ["Within 1.5 eV of the Fermi level the density of states, per eV and atom and averaged over about 0.1 eV, is highest (0.43) at +0.90 eV. Within 1.5 eV of the Fermi level it is lowest (0.21) at −0.25 eV.", "The remaining notes are on the crystal's structure and ground state.", "The crystal's relaxation moved far from the starting structure."]}, "run_times": {"this_property": ["Our DFT code, r²SCAN single point with density of states, 2 runs (19 atoms, 6×6×6 k-mesh, 11×11×11 k-mesh for the density of states): 24 to 56 s each on 16 vCPUs.", "Of these, the runs added for the analysis of the shells (methods run: r²SCAN) used 15 vCPU-minutes.", "Of these, the runs added for the analysis of the Fermi level (methods run: r²SCAN) used 6.4 vCPU-minutes.", "A calculation may also rest on runs that weren't added for it."]}}